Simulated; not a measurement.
{"formula": "SrGeO3", "space_group": "C2/c", "property": "core-level shift in X-ray photoemission", "of": {"line": "Ge 3d", "reference": "germanium, in space group 227"}, "method": {"name": "r²SCAN without spin–orbit coupling, with a core electron taken out of one atom in a supercell of 90 atoms, and the valence electrons relaxed (ΔSCF). Our own script subtracts the reference crystal's result", "program": "VASP 6.6.1, with our DFT code and pydefect 0.10.1 for a charged supercell's images", "known_error": "In our tests on 16 lines of oxides with a gap, 11 shifts were 0.4 to 1.5 eV above the measured ones, by 1.1 on average, and the others, which were Ti's and those of the narrow-gap Bi₂O₂Se, were up to 0.8 below them."}, "notes": ["The hole leaves the supercell charged. The screening part includes a correction of +0.64 eV for its periodic images, with the electrons' permittivity of 2.8 to 3.0 that our DFT code gives in r²SCAN.", "Where Ge is bonded to oxygen or fluorine, as here, its line is less sure than usual. In our tests on oxides, a second code's shifts differed from VASP's by 0.3 to 0.5 eV.", "Counted from the valence band's top, as the known error's measurements of such crystals are too, a shift tells as much of that top as of the atom's charge. Counted from the Fermi level, as most spectra are, the line would lie higher by up to that top's real distance from the conduction band. The top is r²SCAN's, whose error differs between kinds of state, so a small shift between two crystals with unlike tops may be the functional's.", "The reference is counted from its valence band's top, so the shift is higher than it would be from its Fermi level, by up to its gap. The reference's hole is corrected for its periodic images, and that is subtracted with it.", "The sites of Ge are numbered as the structure lists them, and a value without a site is the mean over its atoms.", "A positive shift is a higher binding energy than the reference's. The initial-state part is from the level's depth in the ground state, and the screening part is positive where the hole is screened less well than in the reference. Satellites, vibrations and surfaces are left out.", "The level's depth is from the crystal's own cell, and the screening part from two runs of the supercell with the same settings, with the hole and without. There the hole's atom is a species of its own, and the others may have softer PAW files.", "The reference was calculated at its measured structure.", "The remaining notes are on the crystal's structure and ground state.", "The gap in r²SCAN is typically 20 to 30% too narrow, by our tests."], "values": {"binding_energy_from_the_valence_band_top_eV": 28.36, "binding_energy_shift_eV": -1.0, "initial_state_part_eV": -2.39, "screening_part_eV": 1.39, "binding_energy_from_the_valence_band_top_by_site_eV": {"Ge1": 28.32, "Ge2": 28.37}, "binding_energy_shift_by_site_eV": {"Ge1": -1.04, "Ge2": -0.99}, "initial_state_part_by_site_eV": {"Ge1": -2.42, "Ge2": -2.38}, "screening_part_by_site_eV": {"Ge1": 1.39, "Ge2": 1.39}, "counted_from": "the valence band's top", "reference_counted_from": "the valence band's top"}, "structure": {"cell": {"a": 12.562, "b": 7.273, "c": 11.265, "beta": 111.34}, "sites": [["Sr", "4c", 0.25, 0.25, 0], ["Sr", "8f", 0.0858, 0.2437, 0.4993], ["Ge", "4e", 0, 0.8433, 0.25], ["Ge", "8f", 0.1295, 0.4525, 0.2463], ["O", "4e", 0, 0.3504, 0.25], ["O", "8f", 0.0506, 0.0612, 0.899], ["O", "8f", 0.1161, 0.3011, 0.7486], ["O", "8f", 0.1251, 0.4066, 0.0951], ["O", "8f", 0.2276, 0.4038, 0.3944]], "relaxed_in": "r²SCAN", "starting_structure": "a measured one from the Crystallography Open Database"}, "ground_state": {"method": "r²SCAN", "program": "our DFT code", "energy_above_hull_meV_per_atom": 0, "magnetic_order": "none"}, "run_times": {"this_property": ["Our DFT code, r²SCAN DFPT permittivity and Born charges with their ground state (30 atoms, 24 k-points, 96-point k-mesh for the field's response in a reduced basis): 8.4 min on 16 vCPUs (AMD EPYC).", "Our DFT code, r²SCAN DFPT permittivity and Born charges with their ground state (2 atoms, 9×9×9 k-mesh, 12×12×12 non-uniform k-mesh for the field's response in a reduced basis): 34 s on 4 vCPUs (Intel Xeon).", "pydefect, image-charge correction, 2 runs: 2 s each on 4 vCPUs.", "Its runs, timed or not, include those on its reference."]}}